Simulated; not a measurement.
{"formula": "C16H10Cl2N2O4", "space_group": "P2_1/c", "property": "electric field gradients and quadrupole couplings", "method": {"name": "r²SCAN+rVV10", "program": "dft", "known_error": "In our tests on 74 crystals, 83 quadrupole couplings of various elements lay typically 10% from the measured ones, and within 25% four times in five, though small ones can be far off."}, "notes": ["The gradients are for atoms at rest. Vzz is the tensor's principal value of largest size. A coupling is the size of eQVzz/h, for the isotope's tabulated quadrupole moment Q (Stone, IAEA, INDC(NDS)-0833, 2021). A site's number counts its element's sites in the structure's order.", "Our tests had no ²H, and no ¹⁴N in a molecule. Where water or a CH₃, NH₃ or NH₄ group turns, a measured coupling is an average, and can be far smaller."], "caution": "Some of these results are doubtful; see the notes after them.", "values": {"sites": {"C1": {"Vzz_1e21_V_per_m2": 3.44, "asymmetry": 0.32}, "C2": {"Vzz_1e21_V_per_m2": 3.05, "asymmetry": 0.21}, "C3": {"Vzz_1e21_V_per_m2": -3.32, "asymmetry": 0.87}, "C4": {"Vzz_1e21_V_per_m2": 2.96, "asymmetry": 0.1}, "C5": {"Vzz_1e21_V_per_m2": -3.71, "asymmetry": 0.81}, "C6": {"Vzz_1e21_V_per_m2": 3.39, "asymmetry": 0.42}, "C7": {"Vzz_1e21_V_per_m2": 3.62, "asymmetry": 0.26}, "C8": {"Vzz_1e21_V_per_m2": 4.42, "asymmetry": 0.02}, "H1": {"Vzz_1e21_V_per_m2": 2.86, "asymmetry": 0.05, "isotope": "2H", "quadrupole_coupling_size_MHz": 0.197, "highest_NQR_line_MHz": 0.151}, "H2": {"Vzz_1e21_V_per_m2": 2.81, "asymmetry": 0.07, "isotope": "2H", "quadrupole_coupling_size_MHz": 0.194, "highest_NQR_line_MHz": 0.149}, "H3": {"Vzz_1e21_V_per_m2": 1.94, "asymmetry": 0.19, "isotope": "2H", "quadrupole_coupling_size_MHz": 0.134, "highest_NQR_line_MHz": 0.107}, "H4": {"Vzz_1e21_V_per_m2": 2.91, "asymmetry": 0.08, "isotope": "2H", "quadrupole_coupling_size_MHz": 0.201, "highest_NQR_line_MHz": 0.154}, "H5": {"Vzz_1e21_V_per_m2": 2.56, "asymmetry": 0.09, "isotope": "2H", "quadrupole_coupling_size_MHz": 0.177, "highest_NQR_line_MHz": 0.137}, "O1": {"Vzz_1e21_V_per_m2": -14.0, "asymmetry": 0.39, "isotope": "17O", "quadrupole_coupling_size_MHz": 8.65, "highest_NQR_line_MHz": 2.52}, "O2": {"Vzz_1e21_V_per_m2": -15.9, "asymmetry": 0.07, "isotope": "17O", "quadrupole_coupling_size_MHz": 9.86, "highest_NQR_line_MHz": 2.96}, "N": {"Vzz_1e21_V_per_m2": 2.0, "asymmetry": 0.99, "isotope": "14N", "quadrupole_coupling_size_MHz": 0.988, "highest_NQR_line_MHz": 0.985}, "Cl": {"Vzz_1e21_V_per_m2": 34.2, "asymmetry": 0.07, "Vzz_axis": "towards a neighbouring C", "isotope": "35Cl", "quadrupole_coupling_size_MHz": 67.6, "highest_NQR_line_MHz": 33.8}}}, "structure": {"cell": {"a": 7.682, "b": 6.064, "c": 16.648, "beta": 115.32}, "sites": [["C", "4e", 0.0302, 0.0304, 0.0469], ["C", "4e", 0.0275, 0.7293, 0.4288], ["C", "4e", 0.0372, 0.217, 0.6596], ["C", "4e", 0.1479, 0.6091, 0.6155], ["C", "4e", 0.2073, 0.5486, 0.7029], ["C", "4e", 0.3624, 0.1705, 0.948], ["C", "4e", 0.4159, 0.5256, 0.4038], ["C", "4e", 0.4511, 0.1828, 0.0408], ["H", "4e", -0.0014, 0.5628, 0.8188], ["H", "4e", 0.1218, 0.6533, 0.9765], ["H", "4e", 0.2002, 0.1928, 0.2902], ["H", "4e", 0.1952, 0.767, 0.6022], ["H", "4e", 0.2965, 0.6539, 0.7577], ["O", "4e", 0.2415, 0.1956, 0.3974], ["O", "4e", 0.3368, 0.5325, 0.3215], ["N", "4e", 0.1524, 0.1457, 0.2229], ["Cl", "4e", 0.3968, 0.0966, 0.5927]], "relaxed_in": "r²SCAN+rVV10", "starting_structure": "a measured one from the Crystallography Open Database"}, "ground_state": {"method": "r²SCAN+rVV10", "program": "dft", "energy_above_hull_meV_per_atom": 314, "magnetic_order": "none"}, "notes_on_the_results": {"notes": ["Among the atoms of Cl, Vzz lies along 2 different directions.", "By Löwdin's projections, Cl's p orbital along the axis of Vzz holds 1.30 electrons, and the two across it 1.94 each on average. These counts move charge from anions to cations, so they compare only between sites with like neighbours, and to about 0.03 electron. In our tests such counts followed large changes of a gradient, but not always those of about 10%.", "Where the asymmetry is near 1, Vzz's sign and axis say little.", "The remaining notes are on the crystal's structure and ground state.", "Its volume ends 5% smaller and its cell's a ends 7% shorter than in the measured structure from which it began. The calculation leaves out thermal and zero-point expansion.", "In our tests on crystals of molecules, so narrow a gap in r²SCAN+rVV10 was typically 25 to 40% narrower than HSE06's, which may itself be too narrow."]}, "run_times": {"this_property": ["r²SCAN+rVV10 single point with electric field gradients (68 atoms, 60 k-points): 30 s on 16 vCPUs (Intel Xeon).", "r²SCAN+rVV10 single point (68 atoms, 60 k-points): 19 s on 16 vCPUs (AMD EPYC).", "Together these used 13 vCPU-minutes."]}}